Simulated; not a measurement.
{"formula": "LaNiPoO6", "space_group": "C2", "property": "band gap", "method": {"name": "HSE06, without phonons or spin–orbit coupling, but for the values that name the coupling", "program": "dft", "known_error": "In our tests on 44 magnetic insulators of 3d metals, HSE06 missed the measured gap, mostly an edge of absorption, by 0.7 eV on average, and was usually too wide."}, "notes": ["The least direct gap is taken within one spin.", "HSE06's band edges were sought on its k-mesh, at points where the ground state's bands lie at or near their edges, and where its own levels pointed to a narrower gap. So a place that symmetry doesn't fix is usually taken from those bands, and is only rough.", "Excitations within a partly filled d shell can absorb light far below this gap.", "That is with the moments along c, and is only an estimate, since a magnet's band edges may be other states in the two methods.", "Coordinates of k are in the reciprocal axes of the conventional cell.", "The remaining notes are on the crystal's structure and ground state.", "Nearly all the compounds of Po from which the hull is built are copies of like elements' compounds, so a missing competing phase is likelier than usual.", "r²SCAN+U can choose the wrong magnetic order, or give one to a crystal that really has none."], "structure": {"cell": {"a": 5.344, "b": 8.847, "c": 5.283, "beta": 91.86}, "sites": [["La", "2a", 0, 0, 0], ["Ni", "2b", 0, 0.6746, 0.5], ["Po", "2b", 0, 0.3364, 0.5], ["O", "4c", 0.1326, 0.5193, 0.7067], ["O", "4c", 0.1857, 0.1931, 0.7335], ["O", "4c", 0.1754, 0.8215, 0.7]], "relaxed_in": "r²SCAN+U (U = 2.4 eV on Ni)", "starting_structure": "a guess, made by putting other elements into another crystal's structure, with its cell estimated from like compounds, by learned potentials and a fit to DFT's volumes"}, "values": {"band_gap_eV": 2.54, "gap_type": "indirect", "valence_top_at": "near k = (0.2, 0, 0.04)", "conduction_bottom_at": "zone-boundary point k = (0, 1, 0.5)", "least_direct_gap_eV": 2.66, "least_direct_gap_at": "zone-boundary point k = (0, 1, 0.5)", "band_gap_with_spin_orbit_eV": 2.55, "sizes_of_the_largest_moments_within_atomic_spheres_μB": {"Ni": 0.89}}, "ground_state": {"method": "r²SCAN+U", "program": "dft", "energy_above_hull_meV_per_atom": 47, "band_gap_eV": 1.04, "band_gap_with_spin_orbit_eV": 1.05, "magnetic_order": "ferromagnetic"}, "notes_on_the_results": {"notes": ["Both edges belong to the majority spin.", "The gap with spin–orbit coupling is HSE06's, plus the 0.01 eV that the coupling adds to the gap in r²SCAN+U on this structure."]}, "run_times": {"this_property": ["HSE06 single point with band energies (9 atoms, 63 k-points, bands at 9 k-points, spin-polarised): 2.0 min on 16 vCPUs (Intel Xeon)."]}}